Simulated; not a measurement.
{"formula": "EuO", "space_group": "Fm-3m", "property": "magnetic ordering temperature, exchange couplings and magnons", "method": {"name": "r²SCAN+U (U = 5.4 eV on Eu) linear response, with a classical Monte Carlo", "program": "The DFT code and UppASD 6.0.2"}, "notes": ["The spins are turned slightly, with all the electrons free to relax, and the energy is mapped on E = −Σ J e·e over pairs of unit vectors, so a positive J favours parallel spins.", "The magnons are from linear spin-wave theory without anisotropy.", "The Curie–Weiss temperature is much rougher than an ordering temperature, and can have the wrong sign where couplings compete.", "A coupling's neighbours are the number of such pairs that an atom of its first site has, on average.", "The remaining notes are on the crystal's structure and ground state.", "r²SCAN can make the volume of a compound of divalent Eu 5% too small.", "Going by its formulas, the lowest mixture of competing phases holds more trivalent Eu than the crystal does. r²SCAN binds that ion too weakly, and so puts the crystal too low against that mixture, by up to about 90 meV per atom.", "r²SCAN can choose the wrong magnetic order in a metal."], "caution": "Some of these results are doubtful; see the notes after them.", "values": {"curie_temperature_K": 134, "mean_field_temperature_K": 162, "curie_weiss_temperature_K": 162, "model_keeps_the_order": true, "magnon_bandwidth_meV": 15, "spin_wave_stiffness_meV_Å2": 29, "exchange_stiffness_pJ_per_m": 2.5, "mean_spins_with_what_they_induce_μB": {"Eu": 7.0}, "chief_couplings": [{"pair": "Eu–Eu", "distance_Å": 3.57, "neighbours": 12, "J_meV": 3.12}, {"pair": "Eu–Eu", "distance_Å": 5.05, "neighbours": 6, "J_meV": 0.67}, {"pair": "Eu–Eu", "distance_Å": 7.98, "neighbours": 24, "J_meV": 0.02}]}, "measured": ["The measured magnetic order is ferromagnetic, by inelastic neutron scattering, at low temperature (quoted by Achleitner, arXiv:1103.1831, 2011).", "The measured Curie temperature is 69.2 K, on a powder (Passell et al., Physical Review B, 1976).", "The measured Weiss temperature is 76 K (quoted by Zeuner et al., Journal of the American Chemical Society, 2009).", "A real order can be non-collinear, or repeat over a longer distance than any of the few arrangements that are calculated.", "A measured Weiss temperature is the intercept of a fit, and depends on the range that is fitted and on the crystal field as well as on the exchange.", "Measured: Curie temperature 69.5 K (undoped).", "Measured: Curie temperature 66.8 K.", "Measured: Curie temperature 69 K (undoped).", "Measured: Curie-Weiss temperature 77 K (NaCl type, magnetic susceptibility).", "Measured: Curie-Weiss temperature 80 K (rock-salt, approximate).", "Measured: Curie-Weiss temperature 78 K.", "Measured: spin-wave stiffness 10.8 meV Å²."], "structure": {"cell": {"a": 5.047}, "sites": [["Eu", "4a", 0, 0, 0], ["O", "4b", 0.5, 0.5, 0.5]], "relaxed_in": "r²SCAN", "starting_structure": "a measured one from the Crystallography Open Database"}, "ground_state": {"method": "r²SCAN", "program": "dft", "energy_above_hull_meV_per_atom": 0, "magnetic_order": "ferromagnetic"}, "notes_on_the_results": {"notes": ["Europium's couplings are weak, so they can be sensitive to the PAW data, to the U, and to the orbitals on which that acts, which here are orthogonalised pseudo-atomic ones.", "In this calculation it is an insulator, with a gap of 0.22 eV. That is judged on a k-mesh, between whose points so narrow a gap may close.", "All of one atom's couplings add up to: Eu +42.0 meV. The model fades them out between 7 and 14 Å, and each sum is of the faded ones, though the chief couplings are given whole.", "In the model this order is stable against every small turn, so no spiral, canting or other order lies lower.", "The response is on a k-mesh of 729 points, with a smearing of 0.05 eV.", "The remaining notes are on the crystal's structure and ground state.", "Its volume ends 6% smaller than in the measured structure from which it began, which is beyond the usual error.", "r²SCAN puts europium's filled 4f states too high, which often closes a gap, and then makes its magnetic order unreliable. In that functional the crystal's electrons nearly fill whole bands, so the real one may well be a semiconductor."]}, "run_times": {"this_property": ["r²SCAN+U single point (2 atoms, 432 k-points, spin-polarised, light settings): 7 s on 4 vCPUs (AMD EPYC).", "r²SCAN+U single point with exchange couplings (2 atoms, 9×9×9 k-mesh, spin-polarised): 1.8 min on 4 vCPUs (Intel Xeon).", "UppASD, classical Heisenberg Monte Carlo temperature scan with the model's ground state and spin waves (1 spin and 184 couplings per cell, supercells of some thousands of spins): 1.9 min on 2 vCPUs (AMD EPYC).", "Together these used 12 vCPU-minutes."]}}